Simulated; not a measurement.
{"formula": "Cu2TiTe3", "space_group": "C2/m", "property": "point defect", "of": {"defect": "interstitial Te"}, "method": {"name": "r²SCAN supercell at one k-point, searched from several starting structures in PBEsol, corrected for its size, and set against HSE06's band edges", "program": "VASP 6.6.1, with our DFT code for the band edges and the permittivity, and pydefect 0.10.1 for the correction", "known_error": "This sort of defect wasn't checked systematically, but donors' levels deeper than 0.1 eV were 0.4 eV from measured ones on average, and anion vacancies' 0.6 eV; formation energies were 0.5 eV off for Schottky and Frenkel pairs, nearly all in halides, and a like calculation of neutral oxygen vacancies was 0.8 eV off; those tests had no host whose gap r²SCAN closes."}, "notes": ["Charges from 0 to −2 were calculated, in a supercell of 48 atoms whose images lie 10.8 Å apart. There, at one mean-value k-point, away from Γ, VASP relaxed eight defect structures with PBEsol, and then, with r²SCAN, the best at each charge that the defect held. A relaxation stops, often at its first step in the second functional, once it is predicted to gain under 4 meV more in the first or 8 meV in the second, and that gain is counted. One that runs out of steps may have up to 50 meV left. The size correction (after Kumagai and Oba) uses a static permittivity of 14 to 35 by axis, from our DFT code's perturbation theory with r²SCAN. That functional gives this crystal next to no gap, so the permittivity is a rough one, from a coarse k-mesh that avoids the points of high symmetry.", "Only its likeliest places were calculated, so a lower one may have been missed. Only the nearest neighbours are listed, so longer bonds may be left out.", "The remaining notes are on the crystal's structure and ground state.", "r²SCAN puts Cu's and Ag's filled d levels too high, so such a compound's gap is typically 0.6 to 1.1 eV too narrow, and can close."], "caution": "Some of these results are doubtful; see the notes after them.", "structure": {"cell": {"a": 19.987, "b": 4.003, "c": 7.179, "beta": 97.69}, "sites": [["Cu", "4i", 0.0456, 0, 0.1521], ["Cu", "4i", 0.2852, 0, 0.575], ["Ti", "4i", 0.3537, 0, 0.9393], ["Te", "4i", 0.0859, 0, 0.8317], ["Te", "4i", 0.2481, 0, 0.2117], ["Te", "4i", 0.4158, 0, 0.6369]], "relaxed_in": "r²SCAN", "starting_structure": "a measured one from the Crystallography Open Database"}, "values": {"host_band_gap_eV": 0.4, "stable_charges": [0], "further_charges_may_be_stable": true, "transition_levels": [], "formation_energy_with_fermi_level_at_valence_band_top_eV": {"0": 2.1}, "formation_energy_with_fermi_level_in_mid_gap_eV": 2.1, "growth_for_these_energies": {"favours_the_defect": "most", "chemical_potentials_from_elements_at_0_K_eV": {"Te": 0.0}, "in_equilibrium_with": ["elemental Te"]}, "opposite_growth": {"chemical_potentials_from_elements_at_0_K_eV": {"Te": -0.46}, "in_equilibrium_with": ["elemental Cu", "solid TiTe₂ from the Materials Project"], "adds_to_formation_energy_eV": 0.46}}, "ground_state": {"method": "r²SCAN", "program": "our DFT code", "energy_above_hull_meV_per_atom": 0, "magnetic_order": "none"}, "notes_on_the_results": {"notes": ["Aligned by the mean electrostatic potential, HSE06's valence-band top lies 0.25 eV below r²SCAN's, and its conduction-band bottom 0.11 eV above r²SCAN's, whose gap is 0.04 eV with the supercell's settings. Since its bands meet or nearly do, r²SCAN's edges needn't be the same states as HSE06's, so whatever rests on them is rough. Spin–orbit coupling is left out, and may narrow that gap by up to a few tenths of an eV. Unless it is said below, a deep level stays put while those edges move, so its depth changes by that edge's shift.", "The defect is neutral at every Fermi level, with no level in the gap.", "At a charge of 0, it has 2 Cu at 2.54 to 2.77 Å, 2 Ti at 2.65 to 2.70 Å and 1 Te at 2.73 Å, and one Cu atom has moved 1.9 Å away from it.", "No run was made at a positive charge, since the search stops where PBEsol shows no level of the defect's own for more holes, so such a state isn't ruled out.", "The remaining notes are on the crystal's structure and ground state.", "Spin–orbit coupling takes the ground state's density of states at the Fermi level from 0.03 to 0.06 per eV per atom."]}, "run_times": {"this_property": ["Our DFT code, r²SCAN single point (12 atoms, 36 k-points): 7 s on 4 vCPUs (Intel Xeon 6975P-C).", "Our DFT code, HSE06 single point with band energies, 4 runs (12 atoms, 64 k-points): from 3.5 min (bands at 11 k-points) to 7.4 min (bands at 9 k-points) on 16 vCPUs, summing to 22 min.", "Our DFT code, HSE06 single point (12 atoms, 64 k-points): 2.6 min on 16 vCPUs (AMD EPYC).", "Our DFT code, r²SCAN single point with band energies (12 atoms, 80 k-points, bands at 4 k-points): 19 s on 4 vCPUs (AMD EPYC).", "Our DFT code, r²SCAN DFPT permittivity and Born charges with their ground state (12 atoms, 36 k-points): 3.2 min on 16 vCPUs (AMD EPYC).", "Our DFT code, r²SCAN DFPT Γ-point phonons with their ground state (12 atoms, 36 k-points): 15 min on 16 vCPUs (AMD EPYC).", "pydefect, finite-size charge corrections, 3 runs: 2 to 3 s each on 4 vCPUs (Intel Xeon), summing to 7 s.", "Its runs, timed or not, include those on the perfect crystal, and any on an element, but not those behind its hull of competing phases."]}}